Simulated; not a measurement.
{"formula": "NbW4Mo", "space_group": "C2/m", "property": "relaxed structure and formation energy", "method": {"name": "r²SCAN", "program": "dft", "known_error": "On alloys and other crystals with few anions or none in our tests, it missed measured formation enthalpies by 0.05 eV per atom and volumes by 1.5% on average. Its competing phases and elements may have used any of our builds. Put on one zero, their energies agreed within 0.13 meV per atom in nine of ten, but about one magnetic run in fifty ended in another state."}, "notes": ["A learned potential took the relaxation's first steps, and DFT finished it. No distortion of lower symmetry was looked for, except any that an order of spins or orbitals brings, so the crystal may be unstable against one.", "The values with spin–orbit coupling rest on a further run, with no atom moved. All the others leave it out.", "The hull is built from a list of measured and predicted phases of these elements, in the same method. Most of those were relaxed by a learned potential and then loosely by DFT, which in a few left the potential's cell as it was.", "In our tests the cohesive energies of 22 transition metals missed by 0.4 eV per atom on average, and a compound carries its elements' errors in proportion.", "The states at the Fermi level are averaged over about 0.1 eV.", "A label such as W1 counts that element's sites, in the structure's order.", "The formation energy is relative to bcc Nb, bcc W and bcc Mo.", "Our list of phases has no other structure of this formula, so none was compared."], "values": {"formation_energy_eV_per_atom": -0.053, "energy_above_hull_meV_per_atom": 7, "cohesive_energy_eV_per_atom": 7.38, "band_gap_eV": 0.0, "states_at_fermi_level_per_eV_per_atom": 0.37, "unenhanced_sommerfeld_coefficient_mJ_per_K2_per_mol_of_atoms": 0.87, "density_g_per_cm3": 15.84, "volume_Å3_per_atom": 16.15, "magnetic_order": "none", "formation_energy_with_spin_orbit_eV_per_atom": -0.044, "band_gap_with_spin_orbit_eV": 0.0, "states_at_fermi_level_with_spin_orbit_per_eV_per_atom": 0.36, "dimensions_of_bonding": 3, "is_polar": false, "nearest_neighbours_Å": {"W–W": 2.74, "Nb–Mo": 2.75, "W–Mo": 2.75}, "neighbours": {"Nb": "2 Mo at 2.75 Å and 12 W (6 at 2.77, 2 at 3.17 and 4 at 3.18 Å)", "W1": "8 W (5 at 2.74 to 2.76 and 3 at 3.18 to 3.21 Å), 3 Mo (1 at 2.75 and 2 at 3.19 Å) and 3 Nb (2 at 2.77 and 1 at 3.17 Å)", "W2": "8 W (5 at 2.75 to 2.77 and 3 at 3.16 to 3.18 Å), 3 Mo (2 at 2.75 and 1 at 3.20 Å) and 3 Nb (1 at 2.77 and 2 at 3.18 Å)", "Mo": "12 W (6 at 2.75, 4 at 3.19 and 2 at 3.20 Å) and 2 Nb at 2.75 Å"}, "lowest_mixture_of_other_formulas": [{"formula": "NbW5", "space_group": "Cmmm", "share_of_atoms": 0.5, "formation_energy_eV_per_atom": -0.05, "structure_is_from": "Alexandria"}, {"formula": "Nb2W3Mo4", "space_group": "P-3m1", "share_of_atoms": 0.375, "formation_energy_eV_per_atom": -0.096, "structure_is_from": "Alexandria"}, {"formula": "W", "share_of_atoms": 0.125}], "energy_above_that_mixture_meV_per_atom": 7}, "structure": {"cell": {"a": 9.554, "b": 4.506, "c": 5.506, "beta": 125.17}, "sites": [["Nb", "2a", 0, 0, 0], ["W", "4i", 0.3313, 0, 0.6647], ["W", "4i", 0.3353, 0, 0.1684], ["Mo", "2c", 0, 0, 0.5]], "relaxed_in": "r²SCAN", "before_relaxation": {"source": "a calculated one from the Alexandria database", "space_group": "C2/m", "cell": {"a": 9.595, "b": 4.536, "c": 5.527, "beta": 125.16}, "sites": [["Nb", "2a", 0, 0, 0], ["W", "4i", 0.3314, 0, 0.6646], ["W", "4i", 0.3353, 0, 0.1682], ["Mo", "2c", 0, 0, 0.5]]}}, "notes_on_the_results": {"notes": ["The relaxed crystal is itself among the listed phases, one from Alexandria.", "No lower state came from starting with parallel spins."]}, "run_times": {"relaxation_and_ground_state": ["The learned potential PET-MAD, first guess at the structure, which DFT may not use (6 atoms): 9 s on 4 vCPUs (AMD EPYC).", "r²SCAN single point, 5 runs (6 atoms): from 9 s (96 k-points, spin-polarised) to 23 s (972 k-points) on 4 vCPUs (AMD EPYC), summing to 76 s.", "r²SCAN relaxation, 2 runs (6 atoms): 8 s (384 k-points, 6 steps) and 15 s (972 k-points, 5 steps) on 16 vCPUs (AMD EPYC).", "r²SCAN single point with band energies (6 atoms, 480 k-points, bands at 614 k-points): 9 s on 16 vCPUs (AMD EPYC).", "r²SCAN single point with density of states (6 atoms, 240 k-points, 1,920-point k-mesh for the density of states): 10 s on 16 vCPUs (AMD EPYC).", "r²SCAN+SOC single point with density of states (6 atoms, 240 k-points, 1,920-point k-mesh for the density of states): 39 s on 16 vCPUs (AMD EPYC).", "Together these used 27 vCPU-minutes."]}}